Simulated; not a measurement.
{"formula": "Rb2PtBr2F4", "space_group": "I4/mmm", "property": "refractive index and optical absorption", "method": {"name": "r²SCAN by independent particles, moved to HSE06's gap, without excitons, local fields, phonons or spin–orbit coupling", "program": "dft", "known_error": "In our tests on 54 crystals with direct gaps over 1.2 eV, it missed the refractive index measured below the gap by 3% on average, while Abbe numbers were about a quarter too high, and absorption near the edge was often only half the measured."}, "notes": ["If p, d or f levels of Pt form a band edge, spin–orbit coupling mixes them, which can brighten a weak or forbidden transition, though not one that parity forbids, and can shrink the spread between polarisations.", "If this gap lies between the filled and the empty d levels of Pt, excitations within that shell can absorb light far below it.", "The onsets share the error of HSE06's gap. We have no test on such crystals, and in our tests on nine compounds of Pd, Pt or Ir without moments, none an oxide, fluoride or chloride, HSE06 missed the measured gap by 0.3 eV on average, either way.", "Coordinates of k are in the reciprocal axes of the conventional cell.", "The remaining notes are on the crystal's structure and ground state.", "In our tests on compounds of Rh, Ir, Pd, Pt or Au with oxygen or a halogen, the gap in r²SCAN was typically 30 to 50% narrower than HSE06's, which may itself be too wide.", "With spin–orbit coupling a gap in r²SCAN is usually too narrow, so it needn't be nearer the real one than the gap without."], "caution": "Some of these results are doubtful; see the notes after them.", "values": {"refractive_index_at_long_wavelengths": 1.82, "electronic_permittivity": 3.35, "refractive_index_at_589_nm": 1.89, "refractive_index_at_589_nm_by_polarisation": {"across c": 1.7, "along c": 2.28}, "birefringence_at_long_wavelengths": 0.442, "birefringence_at_589_nm": 0.576, "abbe_number": 14, "onset_of_direct_absorption_at_1_per_μm_eV": 3.84, "onset_above_band_gap_eV": 1.08, "onset_of_direct_absorption_at_10_per_μm_eV": 3.9, "direct_absorption_at_589_nm_per_μm": 0, "efficiency_of_an_ideal_solar_cell_0.5_μm_thick_by_direct_absorption_percent": 1.1}, "structure": {"cell": {"a": 6.909, "c": 8.39}, "sites": [["Rb", "4d", 0, 0.5, 0.25], ["Pt", "2a", 0, 0, 0], ["Br", "4e", 0, 0, 0.2929], ["F", "8h", 0.2005, 0.2005, 0]], "relaxed_in": "r²SCAN", "starting_structure": "a calculated one from the Alexandria database"}, "ground_state": {"method": "r²SCAN", "program": "dft", "energy_above_hull_meV_per_atom": 47, "magnetic_order": "none"}, "notes_on_the_results": {"notes": ["Every transition is moved up by 1.01 eV, which makes the least direct gap 2.75 eV, as in HSE06. That is also its band gap.", "The transition across r²SCAN's least direct gap, at the zone-boundary point k = (0, 0, 1), is forbidden or nearly so: its Kane energy 2|p|²/m is under 0.01 eV. The first transition at that point whose mean Kane energy is 1 eV or more lies 1.11 eV higher.", "Direct absorption that is under 1 per μm, but can still matter in a thick piece, begins at the least direct gap of 2.75 eV.", "Some polarisation reaches 1 per μm at 3.36 eV, but from 3.58 to 3.82 eV none does, and only at 4.00 eV do they all. By axis, it is first reached at 4.00 eV across c and 3.36 eV along c. In between, the strongest absorption falls back to 0.33 per μm, at 3.66 eV.", "Up to 10 eV, the mean ε₂, smoothed by 0.1 eV, has peaks of 7.3 at 4.1 eV, 2.2 at 7.2 eV and 6.7 at 8.1 eV.", "The mean indices, the absorption, its onsets and the efficiency are from n and k averaged over the three principal polarisations, whose permittivities are the eigenvalues of the complex tensor. The electronic permittivity is the mean of those eigenvalues in the static limit, and so needn't be the mean index squared.", "Sunlight (AM1.5G) offers 3.5 mA/cm² above the band gap of 2.75 eV, of which a film 500 nm thick on a mirror, with no reflection at its front, absorbs 0.5. With only the radiative loss of a perfect absorber with that gap, a film's efficiency would be 1.1%.", "At photon energies where a polarisation has a negative ε₁ and an ε₂ under 0.05, it reflects light and hardly absorbs it, so its k counts as zero in the absorption, the onsets and the efficiency.", "Spin–orbit coupling, which is left out, narrows the least direct gap by 0.18 eV, and may move the onsets by as much. The Abbe number would be lower, with the edge so near to blue light.", "A weaker band lies below the main absorption, and the onset at 1 per μm may be either's."]}, "run_times": {"this_property": ["HSE06 single point with band energies (9 atoms, 75 k-points, bands at 4 k-points): 21 s on 16 vCPUs (Intel Xeon).", "r²SCAN single point with independent-particle optics (9 atoms, 5×5×5 k-mesh, 82 bands, k·p interpolation between the k-points): 46 s on 4 vCPUs (Intel Xeon).", "r²SCAN single point with independent-particle optics (9 atoms, 5×5×5 k-mesh, 1 k-point for the optics, 21 empty bands): 10 s on 4 vCPUs (Intel Xeon).", "Together these used 9.3 vCPU-minutes."]}}